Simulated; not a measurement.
{"formula": "RbPu2Br7", "space_group": "Cmmm", "property": "magnetic ground state among collinear orders", "method": {"name": "r²SCAN+rVV10", "program": "dft", "known_error": "On compounds of Ce, Yb and the actinides in our tests, it told rightly whether a magnet has a net moment or is an antiferromagnet in 29 of 41, and gave moments to 30 of 43 that have no magnetic order."}, "notes": ["The moments are spins alone, and a site's is that within a sphere whose radius is about 0.4 of its atom's shortest bond.", "A label such as Br1 counts that element's sites, in the structure's order.", "The values with spin–orbit coupling rest on a further run, with no atom moved and the spins started along c. All the others leave it out. A small change in an actinide's spin doesn't show that the coupling matters little.", "A partly filled 5f shell has several states in r²SCAN, and a calculation can end in one that is up to 0.1 eV per atom above the lowest, with another gap and another ranking of the magnetic orders.", "The moments on plutonium are the spins alone, without the orbital moment, which opposes the spin and is usually as large or larger. The real moments on plutonium, and their order, may be quite different, or they may vanish. With five 5f electrons plutonium's real moment is about 1 μB at most, and with six it is zero, so a larger spin here doesn't mean a larger real moment.", "The fillings of the 5f orbitals in these states weren't compared, so some of the difference between them may not be a coupling of the spins.", "r²SCAN puts the filled 5f levels of plutonium too high and the empty ones too low, so the real gap may be much wider than r²SCAN's, as it was by 1.5 to 2 eV in our tests of three dioxides.", "With spin–orbit coupling a gap in r²SCAN+rVV10 is usually too narrow, so it needn't be nearer the real one than the gap without."], "caution": "Some of these results are doubtful; see the notes after them.", "values": {"magnetic_order": "antiferromagnetic", "kind_of_order_is_decided_in_this_method": true, "net_moment_μB_per_formula_unit": 0.0, "site_moments_μB": {"Pu": [4.79, -4.79], "Br1": [0.04, -0.04]}, "with_spin_orbit": {"sizes_of_spin_moments_μB": {"Pu": 4.61}}, "without_it_on_the_same_k_points": {"sizes_of_spin_moments_μB": {"Pu": 4.79}}, "list_of_orders": [{"order": "the ground state's order (spins opposed in none of the Pu–Pu pairs at 4.80 Å, all at 5.70 Å and none at 5.75 Å)", "energy_meV_per_magnetic_atom": -111}, {"order": "spins opposed in all of the Pu–Pu pairs at 4.80 Å, all at 5.70 Å and none at 5.75 Å", "energy_meV_per_magnetic_atom": -110}, {"order": "spins opposed in half of the Pu–Pu pairs at 4.80 Å, all at 5.70 Å and none at 5.75 Å", "energy_meV_per_magnetic_atom": -110}, {"order": "spins opposed in none of the Pu–Pu pairs at 4.80 Å, all at 5.70 Å and all at 5.75 Å", "energy_meV_per_magnetic_atom": -110}, {"order": "parallel spins", "energy_meV_per_magnetic_atom": 0}]}, "structure": {"cell": {"a": 9.129, "b": 14.587, "c": 5.672}, "sites": [["Rb", "2a", 0, 0, 0], ["Pu", "4j", 0, 0.3026, 0.5], ["Br", "2c", 0.5, 0, 0.5], ["Br", "4i", 0, 0.289, 0], ["Br", "8q", 0.1871, 0.1364, 0.5]], "relaxed_in": "r²SCAN+rVV10", "starting_structure": "a calculated one from the Alexandria database"}, "ground_state": {"method": "r²SCAN+rVV10", "program": "dft", "energy_above_hull_meV_per_atom": 73}, "notes_on_the_results": {"notes": ["By their coarse meshes of k-points, the list's energies can be several meV off.", "Spins are parallel out to 4.82 Å, and opposed in all of the Pu–Pu pairs at 5.67 Å and in none at 5.76 Å. The spins form alternating (001) layers, 5.7 Å apart. The pairs that Br bridges at over 140° are Pu–Br–Pu at 5.67 Å (172°), all opposed; and Pu–Br–Pu at 5.76 Å (180°), all parallel.", "This is the lowest state found from 12 collinear starts. The list's distances and energies, per Pu, are from rougher runs with fewer k-points, on the structure relaxed from parallel spins. With the two compared states relaxed and with the full k-points, this state lies 117 meV per Pu below parallel spins. The list leaves out further states, from −110 up."]}}